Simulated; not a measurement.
{"formula": "Ta2AlC", "space_group": "P6_3/mmc", "property": "the elastic constants, and the bulk, shear and Young's moduli", "method": {"name": "small strains, starting from the crystal as relaxed in optB86b-vdW", "program": "VASP 6.6.1", "run_in": "optB86b-vdW", "as_run": ["VASP strained the relaxed crystal, in optB86b-vdW."], "in_general": "The cell is strained slightly along each independent direction, its atoms are relaxed, and the elastic constants are read from the stresses, in the ground state's own method and magnetic order. The moduli are Hill's means for a dense polycrystal at 0 K. They say how a perfect crystal gives at first, and nothing of when it yields or breaks. Our DFT code, VASP or ABINIT gives the forces and stresses, and our own scripts fit the constants to them. Outside our DFT code they also relax the atoms, and they correct VASP's stress for its cutoff."}, "notes": ["VASP strained the relaxed crystal, in optB86b-vdW."], "structure": {"cell": {"a": 3.082, "c": 13.898}, "sites": [["Ta", "4f", "1/3", "2/3", 0.5903], ["Al", "2c", "1/3", "2/3", 0.25], ["C", "2a", 0, 0, 0]], "relaxed_in": "optB86b-vdW", "starting_structure": "a calculated one from the Materials Project"}, "values": {"bulk_modulus_in_GPa": 200, "shear_modulus_in_GPa": 125, "Young's_modulus_in_GPa": 311}, "notes_on_the_results": {"notes": ["Elastic constants in GPa (atoms relaxed under strains of about 2%, x along a and y in the plane of a and b): C₁₁ = 346, C₁₂ = 120, C₁₃ = 134, C₃₃ = 334, C₄₄ = 156.", "A polycrystal, by Hill's mean: bulk modulus 200 GPa, shear modulus 125 GPa, Young's modulus 311 GPa, Poisson's ratio 0.24."]}, "run_times": {"this_calculation": ["The learned potential PET-OMat, finite-difference Hessian to precondition DFT's relaxation, 4 runs (8 atoms): 8 to 9 s each on 4 vCPUs (AMD EPYC), summing to 35 s.", "VASP, optB86b-vdW relaxation in a fixed cell for the elastic constants, 4 runs (8 atoms, 2,420 k-points, 3 steps): 5.5 to 18 min each on 16 vCPUs (Intel Xeon), summing to 45 min.", "Together these used 12 vCPU-hours."]}}